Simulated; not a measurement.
{"formula": "SnO2", "space_group": "P4_2/mnm", "property": "the elastic constants, and the bulk, shear and Young's moduli", "method": {"name": "small strains, starting from the crystal as relaxed in SCAN", "program": "VASP 6.6.1", "run_in": "SCAN", "as_run": ["VASP strained the relaxed crystal, in SCAN."], "in_general": "The cell is strained slightly along each independent direction, its atoms are relaxed, and the elastic constants are read from the stresses, in the ground state's own method and magnetic order. The moduli are Hill's means for a dense polycrystal at 0 K. They say how a perfect crystal gives at first, and nothing of when it yields or breaks. Our DFT code, VASP or ABINIT gives the forces and stresses, and our own scripts fit the constants to them. Outside our DFT code they also relax the atoms, and they correct VASP's stress for its cutoff."}, "notes": ["VASP strained the relaxed crystal, in SCAN."], "caution": "Some of these results are doubtful; see the notes after them.", "values": {"bulk_modulus_in_GPa": null, "shear_modulus_in_GPa": null, "Young's_modulus_in_GPa": null}, "structure": {"cell": {"a": 4.756, "c": 3.198}, "sites": [["Sn", "2a", 0, 0, 0], ["O", "4f", 0.3059, 0.3059, 0]], "relaxed_in": "SCAN", "starting_structure": "a measured one from the Crystallography Open Database"}, "notes_on_the_results": {"notes": ["Stiffness: no reliable result. Two cells with opposite strains lie on average 0.20 meV per atom lower than they would if their stress were linear in the strain, so the stresses give no reliable elastic constants. That happens where the atoms are about to shift off their places, and any strain of that kind tips them.", "A linear fit to the stresses all the same gives, in GPa, C₁₁ = 252, C₁₂ = 183, C₁₃ = 150, C₃₃ = 434, C₄₄ = 103, C₆₆ = 207 (atoms relaxed under strains of about 1%, x along a and y in the plane of a and b). Hill's mean of those gives a bulk modulus of 208 GPa and a shear modulus of 97.0 GPa. These numbers may be far off, and don't count as results."]}, "run_times": {"this_calculation": ["The learned potential PET-OMat, finite-difference Hessian to precondition DFT's relaxation, 5 runs (6 atoms): 9 s each on 4 vCPUs (AMD EPYC), summing to 45 s.", "VASP, SCAN relaxation in a fixed cell for the elastic constants, 2 runs (6 atoms, 250 k-points): 3.2 min (5 steps) and 5.1 min (6 steps) on 16 vCPUs (AMD EPYC).", "VASP, SCAN relaxation in a fixed cell for the elastic constants, 3 runs (6 atoms, 250 k-points): from 92 s (1 step) to 5.0 min (2 steps) on 4 vCPUs (AMD EPYC), summing to 11 min.", "Together these used 3.0 vCPU-hours."]}}